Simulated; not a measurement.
{"formula": "CsPdHBr6", "space_group": "P-1", "property": "orbital make-up of the electronic states", "method": {"name": "r²SCAN+rVV10, with Löwdin's projections of the states", "program": "our DFT code", "known_error": "In our tests on 61 crystals, our DFT code and VASP agreed within 0.05 eV on a centre and 1 point on a share nine times in ten, but another choice of orbitals often changes a share by 10 to 60% of itself, and typically moves a centre by 0.1 eV, or by 0.3 for an early metal's d and 0.7 for a metal's p."}, "notes": ["Our DFT code projects the states on free atoms' orbitals, made orthogonal by Löwdin's method, and our own script averages over energy, so counts and shares are approximate.", "A shell's centre is the mean energy of the middle 80% of its filled states, over all its element's atoms, and its marks are the means around their 10% and 90% points. Its count includes its share of the bonds, so a formally empty shell has one too.", "Energies are from the valence-band top, and states are counted down to −12 eV, or −17 for Cs 5p and Br 4p. A shell may have gaps between its marks, so its centre is a mean and needn't be a level. Weight in a distant band can pull a mark far out, and the centre too.", "The shares of the highest filled and the lowest empty state are means over any states that are degenerate with them. Those within 0.3 eV can differ, since a flatter band nearby can outweigh that state.", "The rest of the states lies in shells that aren't named, such as most elements' outer s, or in no orbital, as between the atoms. Most metals' empty p shells aren't projected on, so their neighbours' counts and shares take in part of that weight.", "The empty d shell of Cs isn't projected on, so the other atoms' shares take in part of that weight.", "These states are calculated without spin–orbit coupling, which would split Br 4p and Cs 5p."], "caution": "The crystal's structure or ground state is in some doubt; see the notes after the results.", "values": {"filled_shells": {"Cs 5p": {"electrons_per_atom": 6.0, "centre_eV": -6.86, "lower_mark_eV": -6.9, "upper_mark_eV": -6.7}, "Pd 4d": {"electrons_per_atom": 8.5, "centre_eV": -3.61, "lower_mark_eV": -4.7, "upper_mark_eV": -1.2}, "H 1s": {"electrons_per_atom": 0.6, "centre_eV": -5.96, "lower_mark_eV": -6.3, "upper_mark_eV": -4.0}, "Br 4p": {"electrons_per_atom": 5.3, "centre_eV": -1.85, "lower_mark_eV": -4.6, "upper_mark_eV": -0.5}}, "shares_within_0.3_eV_of_the_valence_band_top_percent": {"Br 4p": 97, "Pd 4d": 2, "the rest": 1}, "shares_within_0.3_eV_of_the_conduction_band_bottom_percent": {"Br 4p": 64, "Pd 4d": 32, "the rest": 4}, "shares_of_the_highest_filled_state_percent": {"Br 4p": 98, "Pd 4d": 1, "the rest": 1}, "shares_of_the_lowest_empty_state_percent": {"Br 4p": 59, "Pd 4d": 35, "the rest": 5}}, "structure": {"cell": {"a": 6.365, "b": 6.706, "c": 7.848, "alpha": 102.62, "beta": 106.36, "gamma": 112.61}, "sites": [["Cs", "1a", 0, 0, 0], ["Pd", "1g", 0, 0.5, 0.5], ["H", "1h", 0.5, 0.5, 0.5], ["Br", "2i", 0.0862, 0.5784, 0.2237], ["Br", "2i", 0.3635, 0.8828, 0.7207], ["Br", "2i", 0.2688, 0.3104, 0.542]], "relaxed_in": "r²SCAN+rVV10", "starting_structure": "a calculated one from the Alexandria database"}, "ground_state": {"method": "r²SCAN+rVV10", "program": "our DFT code", "energy_above_hull_meV_per_atom": 54, "magnetic_order": "none"}, "notes_on_the_results": {"notes": ["The highest energy at which Cs 5p holds most of the states is −6.77 eV, and the next band begins 0.40 eV above that.", "The remaining notes are on the crystal's structure and ground state.", "In our tests on compounds of Rh, Ir, Pd, Pt or Au with oxygen or a halogen, so narrow a gap in r²SCAN+rVV10 was typically 45 to 65% narrower than HSE06's, which may itself be too wide."]}, "run_times": {"this_property": ["Our DFT code, r²SCAN+rVV10 single point with density of states (9 atoms, 150 k-points, 880-point k-mesh for the density of states): 59 s on 16 vCPUs (Intel Xeon)."]}}